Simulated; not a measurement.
{"formula": "SrCoP2O7", "space_group": "P2_1/c", "property": "orbital make-up of the electronic states", "method": {"name": "r²SCAN+U (U = 2.3 eV on Co), with Löwdin's projections of the states", "program": "our DFT code", "known_error": "In our tests on eleven compounds of Cr to Ni, VASP's U, which acts on other orbitals than our DFT code's, gave the d states 1 to 9 points more of the valence edge, in one made the lowest empty state another band's, and moved the d states' centre up by up to 0.4 eV and the anion's p down by up to 0.6 in the five where those were compared, while another choice of orbitals often changes a share by 10 to 60% of itself."}, "notes": ["Our DFT code projects the states on free atoms' orbitals, made orthogonal by Löwdin's method, and our own script averages over energy, so counts and shares are approximate.", "A shell's centre is the mean energy of the middle 80% of its filled states, over all its element's atoms, and its marks are the means around their 10% and 90% points. Its count includes its share of the bonds, so a formally empty shell has one too.", "What a shell has below the lowest energy that is counted, as in the 2s bands of N, O and F, is left out, so its count can be short.", "Energies are from the valence-band top, and states are counted down to −12 eV. A shell may have gaps between its marks, so its centre is a mean and needn't be a level. Weight in a distant band can pull a mark far out, and the centre too.", "The U lowers the filled states of the shell that it acts on and raises the empty ones, so these figures depend on its size.", "The shares of the highest filled and the lowest empty state are means over any states that are degenerate with them. Those within 0.3 eV can differ, since a flatter band nearby can outweigh that state.", "The rest of the states lies in shells that aren't named, such as most elements' outer s, or in no orbital, as between the atoms. Most metals' empty p shells aren't projected on, so their neighbours' counts and shares take in part of that weight.", "The empty d shell of Sr is projected on for the shares, and not for the counts.", "The d shell of Sr is wide enough to take in part of the neighbours' states, so its weight in the filled states can be too high.", "The remaining notes are on the crystal's structure and ground state.", "In our tests on oxides, the gap in r²SCAN with a U missed measured ones by 0.5 eV on average, and was about as often too wide as too narrow.", "r²SCAN+U can choose the wrong magnetic order, or give one to a crystal that really has none."], "caution": "The crystal's structure or ground state is in some doubt; see the notes after the results.", "values": {"filled_shells": {"Co 3d": {"electrons_per_atom": 7.2, "centre_eV": -2.37, "lower_mark_eV": -5.1, "upper_mark_eV": -0.2}, "P 3p": {"electrons_per_atom": 1.1, "centre_eV": -5.75, "lower_mark_eV": -9.0, "upper_mark_eV": -2.9}, "O 2p": {"electrons_per_atom": 5.1, "centre_eV": -3.37, "lower_mark_eV": -6.9, "upper_mark_eV": -1.1}}, "shares_within_0.3_eV_of_the_valence_band_top_percent": {"Co 3d": 69, "O 2p": 29, "the rest": 1}, "shares_within_0.3_eV_of_the_conduction_band_bottom_percent": {"Co 3d": 94, "O 2p": 3, "the rest": 2}, "shares_of_the_highest_filled_state_percent": {"Co 3d": 65, "O 2p": 34, "the rest": 1}, "shares_of_the_lowest_empty_state_percent": {"Co 3d": 94, "O 2p": 3, "P 3p": 1, "the rest": 2}}, "structure": {"cell": {"a": 5.337, "b": 8.243, "c": 13.774, "beta": 112.68}, "sites": [["Sr", "4e", 0.0082, 0.1609, 0.2219], ["Co", "4e", 0.2829, 0.6493, 0.6048], ["P", "4e", 0.3344, 0.1996, 0.0193], ["P", "4e", 0.4176, 0.0352, 0.6655], ["O", "4e", 0.1139, 0.1846, 0.9095], ["O", "4e", 0.1935, 0.0601, 0.7053], ["O", "4e", 0.2688, 0.0986, 0.1], ["O", "4e", 0.3198, 0.1135, 0.55], ["O", "4e", 0.3179, 0.6191, 0.7655], ["O", "4e", 0.3775, 0.6668, 0.4733], ["O", "4e", 0.4784, 0.6413, 0.1525]], "relaxed_in": "r²SCAN+U (U = 2.3 eV on Co)", "starting_structure": "a measured one from the Crystallography Open Database"}, "ground_state": {"method": "r²SCAN+U", "program": "our DFT code", "energy_above_hull_meV_per_atom": 0, "magnetic_order": "antiferromagnetic", "kind_of_order_is_decided_in_this_method": false}, "notes_on_the_results": {"notes": ["The remaining notes are on the crystal's structure and ground state.", "The magnetic order is undecided, since the lowest states are too close to rank with confidence.", "The electrons with a U may settle in several states, and this is the lowest that a search found in this cell."]}, "run_times": {"this_property": ["Our DFT code, r²SCAN+U single point with density of states, 2 runs (44 atoms, 45 k-points, 385-point k-mesh for the density of states, spin-polarised): 14 to 16 min each on 16 vCPUs (AMD EPYC).", "Of these, the runs added for the analysis of the shells (methods run: r²SCAN+U) used 4.2 vCPU-hours.", "Of these, the runs added for the analysis of the band edges (methods run: r²SCAN+U) used 3.8 vCPU-hours.", "A calculation may also rest on runs that weren't added for it."]}}